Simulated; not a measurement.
{"formula": "MgMnFeO4", "space_group": "P4_122", "property": "magnetic ground state among collinear orders", "method": {"name": "r²SCAN+U (U = 1.7 eV on Mn and 2.5 eV on Fe)", "program": "dft", "known_error": "On oxides and halides with a U in our tests, it told rightly whether a magnet has a net moment or is an antiferromagnet in 158 of 184, missed measured ordered moments by 0.3 μB on average, and gave an order to 10 of 11 that really have none. Its competing phases and elements may have used any of our builds. Put on one zero, their energies agreed within 0.13 meV per atom in nine of ten, but about one magnetic run in fifty ended in another state."}, "notes": ["The moments are spins alone, and a site's is that within a sphere whose radius is about 0.4 of its atom's shortest bond.", "A label such as O1 counts that element's sites, in the structure's order.", "In our tests on oxides, the gap in r²SCAN with a U missed measured ones by 0.5 eV on average, and was about as often too wide as too narrow."], "caution": "Some of these results are doubtful; see the notes after them.", "structure": {"cell": {"a": 5.807, "c": 8.731}, "sites": [["Mg", "4a", 0, 0.2469, 0], ["Mn", "4b", 0.5, 0.2445, 0], ["Fe", "4c", 0.256, 0.256, 0.375], ["O", "8d", 0.013, 0.2607, 0.7546], ["O", "8d", 0.2614, 0.4807, 0.9971]], "relaxed_in": "r²SCAN+U (U = 1.7 eV on Mn and 2.5 eV on Fe)", "starting_structure": "a calculated one from the Open Quantum Materials Database"}, "values": {"magnetic_order": "ferrimagnetic", "kind_of_order_is_decided_in_this_method": true, "net_moment_μB_per_formula_unit": 1.0, "magnetisation_T": 0.16, "site_moments_μB": {"Mn": -3.28, "Fe": 3.77, "O1": 0.14, "O2": 0.11}, "list_of_orders": [{"order": "the ground state's order (spins opposed in none of the Mn–Mn pairs at 3.03 Å, all of the Fe–Mn pairs at 3.41 Å and none of the Fe–Fe pairs at 3.58 Å)", "energy_meV_per_magnetic_atom": -165}, {"order": "spins opposed in none of the Mn–Mn pairs at 3.03 Å, 3/4 of the Fe–Mn pairs at 3.41 Å and none of the Fe–Fe pairs at 3.58 Å", "energy_meV_per_magnetic_atom": -149}, {"order": "spins opposed in none of the Mn–Mn pairs at 3.03 Å, half of the Fe–Mn pairs at 3.41 Å and none of the Fe–Fe pairs at 3.58 Å", "energy_meV_per_magnetic_atom": -132}, {"order": "spins opposed in all of the Mn–Mn pairs at 3.03 Å, half of the Fe–Mn pairs at 3.41 Å and half of the Fe–Fe pairs at 3.58 Å", "energy_meV_per_magnetic_atom": -92}, {"order": "parallel spins", "energy_meV_per_magnetic_atom": 0}]}, "ground_state": {"method": "r²SCAN+U", "program": "dft", "energy_above_hull_meV_per_atom": 6}, "notes_on_the_results": {"notes": ["By their coarse meshes of k-points, the list's energies can be several meV off.", "Spins are parallel out to 3.03 Å, and opposed in all of the Fe–Mn pairs at 3.41 Å and in all at 3.57 Å.", "This is the lowest state found from 41 collinear starts. The list's distances and energies, per Mn or Fe atom, are from rougher runs with fewer k-points, on one structure close to the final one. With the two compared states relaxed and with the full k-points, this state lies 151 meV per Mn or Fe atom below parallel spins. The list leaves out further states, from −113 up.", "The electrons with a U may settle in several states, and this is the lowest that a search found in this cell."]}}